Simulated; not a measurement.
{"material": "amorphous Zr₂Al₂O₇", "defect": "interstitial Br", "method": "These results are calculated by density functional theory, in the hybrid HSE06 unless a key names another functional. The film is modelled by 6 periodic cells, with no surface, which were chosen from 8 for a low energy and a wide gap. First the learned potential PET-MAD-S 1.6 quenched them from the melt at about 60 K/ps, with springs to keep hot anions from pairing. r²SCAN then aged each by keeping whichever of over 100 local disturbances lowered it, and r²SCAN+rVV10 relaxed it to zero stress. Plain r²SCAN then relaxed its atoms once more. Each site is a random hollow of a cell. The film only relaxes about the defect, and isn't melted or annealed with it, so an impurity that was there during growth may be bonded otherwise. The search can move the defect by a bond or more, and to another place at each charge. Our plane-wave PAW DFT code relaxed each charge at fixed volume and spin, first in r²SCAN (500 eV) from distorted starts and from the neighbouring charges' structures, and then in HSE06 (450 eV) from the best of those, at Γ. Spin–orbit coupling and zero-point motion are left out. Charged cells have Kumagai and Oba's correction, and vertical levels that of Gake et al., both in our own code, with the film's dielectric constants from perturbation theory in r²SCAN, at Γ in one to three of its cells.", "known_error": "In our tests, mostly on vacancies, H and main-group guests in oxides and nitrides, a site's thermodynamic level in HSE06 moved by 0.05 eV in VASP at the same structures (root mean square), by 0.2 in a cell four times as large, and by 0.2 with 60% more starts, which moved a mean of six sites by 0.1. Most hardly moved, and a few by 1 eV or more. Those starts moved HSE06's vertical levels by 0.4 eV, and formation energies in both HSE06 and r²SCAN by 0.2, apart from two sites in Si₃N₄. Where we compared them, HSE06's gaps of such cells lay from about 1.5 eV under measured ones (SiO₂ and AlN) to about 1 over (Nb₂O₅), so whether a level near an edge is in a real film's gap isn't settled.", "check_against_measurements": "In HSE06, eleven vertical levels in amorphous oxides were 0.9 eV from measured absorption, photoemission and detrapping energies (root mean square), which misses our bar of 0.6, though an absorption also has the attraction that these leave out. The error in a change was 1.2 eV, against 2.1 for predicting none. HSE06's thermodynamic levels in two silicate glasses failed against redox potentials in melts: under 80% of pairs were in order, and changes were worse than predicting none. A melt compensates each charge and these cells don't, and the errors follow the defect's charge, by about 1 eV for each unit.", "definitions": "A level is the Fermi level at which two relaxed charges are equal in energy, whatever barrier lies between them. A vertical level keeps the atoms of its first charge, and has no attraction between electron and hole. Each method's edges are its own highest filled and lowest empty levels of the same cell with nothing added. They can be tail states, and they and the film's own traps can lie on the miscoordinated atoms that a fast quench leaves. U is the level at which a charge gains an electron less that at which it loses one. It is given only at sites where every carrier is on or beside the defect, so its mean needn't be the difference of the mean levels. A carrier counts as spread if under about half of it lies in a sphere of 15 atoms' volume. So small a cell can't hold a shallow, hydrogen-like state. A state with no unpaired electron is spin-restricted. Each method has its own state of each charge, which is the lowest that it found, except that one with a spread carrier has to be 0.7 eV lower to count, and one with a carrier trapped elsewhere 0.5 eV. Charges that weren't tried can be lower, as the film itself can trap further carriers. A bond is any contact within 0.45 Å of the covalent radii's sum that no third atom bridges at over 80°. Formation energies have the Fermi level at the method's own valence edge, and exchange atoms with solid Br₂. They leave out what the glass itself gained, where undoing the defect shows a gain. An atom's spin or share is that in its Voronoi cell.", "charges_tried": ["+1", "0", "−1"], "site": "1 of 6", "place_angstrom": [8.02, 2.29, 6.6], "the_host_cells_atoms_by_number_of_bonds_in_r2scan": {"Al": {"4": 6, "5": 12, "6": 2}, "O": {"3": 49, "4": 20, "5": 1}, "Zr": {"5": 1, "6": 5, "7": 11, "8": 3}}, "structure_before_relaxing_made_from_the_r2scan_host": {"lattice_angstrom": [[10.687, 0.014, -0.02], [0.013, 10.925, -0.003], [-0.019, -0.003, 10.468]], "positions_angstrom": {"Al1": [6.76, 8.61, 7.38], "Al2": [6.93, 5.65, 7.02], "Al3": [1.57, 10.05, 5.78], "Al4": [-0.47, 3.11, 3.59], "Al5": [4.49, 10.68, 9.73], "Al6": [6.2, 10.56, 2.06], "Al7": [4.22, 9.47, 6.69], "Al8": [9.28, 9.75, 7.52], "Al9": [1.66, 5.19, 5.63], "Al10": [7.29, 9.53, 4.71], "Al11": [7.59, 9.87, 10.31], "Al12": [4.49, 6.7, 8.56], "Al13": [7.41, 6.09, 4.16], "Al14": [9.52, 4.32, 1.08], "Al15": [3.92, 2.64, 0.07], "Al16": [1.07, 5.98, 2.55], "Al17": [9.47, 0.79, 5.26], "Al18": [6.32, 3.26, 4.87], "Al19": [4.49, 6.58, 5.16], "Al20": [0.92, 8.93, 2.6], "O21": [3.4, 10.61, 5.44], "O22": [5.0, 8.1, 7.64], "O23": [8.96, 2.8, 2.08], "O24": [4.42, 8.3, 1.84], "O25": [9.03, 2.48, 4.87], "O26": [7.28, 6.44, 2.33], "O27": [1.85, 5.67, 0.85], "O28": [8.64, 0.37, 6.73], "O29": [8.76, 5.89, 5.44], "O30": [1.59, 9.46, 4.12], "O31": [7.3, 7.07, 8.02], "O32": [1.84, 4.18, 7.26], "O33": [-0.1, 4.56, 2.58], "O34": [3.35, 9.39, 9.82], "O35": [4.6, 3.74, 5.22], "O36": [5.9, 10.43, 0.28], "O37": [7.5, 9.87, 8.48], "O38": [0.56, 0.66, 5.73], "O39": [7.86, 1.96, 8.69], "O40": [0.34, 3.85, 5.24], "O41": [8.67, 10.65, 4.12], "O42": [4.57, 6.05, 3.49], "O43": [3.37, 0.95, -0.08], "O44": [6.15, 1.55, 5.48], "O45": [7.76, 4.23, 10.83], "O46": [3.23, 2.04, 6.56], "O47": [9.56, 6.17, 0.76], "O48": [4.72, 6.81, 10.28], "O49": [3.39, 5.73, 6.22], "O50": [5.83, 9.82, 3.61], "O51": [10.38, 10.58, 8.75], "O52": [10.85, 1.46, 3.15], "O53": [6.22, 6.38, 5.51], "O54": [2.86, 2.98, 1.46], "O55": [1.32, 1.43, 8.67], "O56": [3.83, 11.28, 2.9], "O57": [-0.14, 3.57, 10.28], "O58": [8.04, 7.96, 3.96], "O59": [2.02, 7.59, 2.29], "O60": [8.65, 0.41, 0.11], "O61": [5.28, 2.63, 3.27], "O62": [5.44, 5.22, 8.05], "O63": [10.5, 7.3, 3.24], "O64": [6.11, 9.84, 6.15], "O65": [4.06, 8.25, 5.14], "O66": [10.73, 9.19, 6.3], "O67": [0.7, 6.62, 6.08], "O68": [2.1, 5.26, 3.86], "O69": [5.67, 2.58, 10.62], "O70": [5.45, 2.52, 7.94], "O71": [8.13, 8.13, -0.07], "O72": [1.08, 8.46, 9.91], "O73": [8.28, 4.87, 8.16], "O74": [7.13, 3.94, 6.31], "O75": [0.46, 0.96, 0.63], "O76": [10.11, 9.51, 1.95], "O77": [4.85, 10.79, 8.02], "O78": [7.09, 1.13, 2.26], "O79": [2.7, 6.63, 8.82], "O80": [5.02, 4.55, 1.55], "O81": [10.09, 2.78, 7.62], "O82": [0.17, 5.92, 8.7], "O83": [8.25, 8.75, 6.21], "O84": [7.69, 9.65, 1.75], "O85": [3.33, 3.76, 9.31], "O86": [1.99, 10.05, 1.59], "O87": [2.6, 2.41, 3.89], "O88": [2.4, 9.23, 7.21], "O89": [7.17, 4.32, 3.7], "O90": [9.74, 8.08, 8.17], "Zr91": [3.94, 3.85, 7.23], "Zr92": [2.01, 1.23, 2.18], "Zr93": [6.78, 3.53, 9.09], "Zr94": [1.47, 4.69, 9.6], "Zr95": [6.59, 0.8, 7.35], "Zr96": [9.14, 0.49, 2.08], "Zr97": [9.2, 3.98, 6.33], "Zr98": [3.71, 4.08, 3.12], "Zr99": [3.67, 9.29, 3.45], "Zr100": [9.92, 1.6, 9.38], "Zr101": [9.8, 7.68, 5.22], "Zr102": [2.82, 7.72, 0.36], "Zr103": [8.96, 6.59, 9.25], "Zr104": [1.26, 2.2, 6.86], "Zr105": [5.43, 6.49, 1.69], "Zr106": [4.16, 1.43, 4.74], "Zr107": [1.51, 10.52, 9.91], "Zr108": [8.81, 7.86, 1.89], "Zr109": [6.8, 3.1, 1.9], "Zr110": [1.06, 7.73, 7.9], "Br111": [8.02, 2.29, 6.6]}}, "gap_in_hse06_ev": 5.54, "gap_in_r2scan_ev": 4.32, "levels": [{"charges": "+1/0", "above_valence_edge_in_hse06_ev": 2.72, "below_conduction_edge_in_hse06_ev": 2.83, "above_valence_edge_in_r2scan_ev": 1.71}, {"charges": "0/−1", "above_valence_edge_in_hse06_ev": 2.06, "below_conduction_edge_in_hse06_ev": 3.48, "above_valence_edge_in_r2scan_ev": 1.16}, {"charges": "+1/−1", "above_valence_edge_in_hse06_ev": 2.39, "below_conduction_edge_in_hse06_ev": 3.15, "above_valence_edge_in_r2scan_ev": 1.44}], "vertical_levels": [{"from_charge": "+1", "to_charge": "0", "above_valence_edge_in_hse06_ev": 5.19, "below_conduction_edge_in_hse06_ev": 0.35}, {"from_charge": "0", "to_charge": "+1", "above_valence_edge_in_hse06_ev": 0.26, "below_conduction_edge_in_hse06_ev": 5.28}, {"from_charge": "0", "to_charge": "−1", "above_valence_edge_in_hse06_ev": 3.58, "below_conduction_edge_in_hse06_ev": 1.97}], "u_by_charge_in_hse06_ev": {"0": -0.65}, "states_in_hse06": [{"charge": "+1", "unpaired_electrons": 0, "carriers": "on or beside the defect", "lowest_of_the_charges_tried_at_fermi_levels": "below 2.39 eV", "formation_energy_in_r2scan_ev": 1.53, "correction_included_in_hse06_ev": 0.27, "bonds_of_the_added_Br": "O at 1.81, Zr at 2.93 Å", "new_bonds_between_anions": ["O25–Br111 at 1.81 Å"], "other_minima": [{"uncorrected_energy_over_this_in_hse06_ev": 0.07, "unpaired_electrons": 0}], "unpaired_electrons_tried_in_either_method": [0, 2], "starts": {"HSE06": 2, "r²SCAN": 25}, "largest_force_ev_per_angstrom": 0.045, "relaxed_positions_of_atoms_that_moved_over_0.15_angstrom": {"Al2": [7.16, 5.64, 7.02], "Al3": [1.61, 10.03, 5.62], "Al4": [0.3, 2.84, 3.52], "Al5": [4.51, 10.44, 9.7], "Al6": [5.98, 10.65, 2.06], "Al9": [1.76, 5.09, 5.26], "Al10": [7.22, 9.57, 4.84], "Al11": [7.69, 9.93, 10.41], "Al13": [6.84, 6.64, 3.96], "Al14": [9.39, 4.22, 1.13], "Al15": [4.07, 2.47, -0.55], "Al16": [0.57, 6.0, 2.39], "Al17": [9.7, 0.29, 5.32], "Al18": [5.6, 4.18, 4.65], "Al19": [4.53, 6.66, 5.47], "Al20": [0.95, 9.27, 2.42], "O22": [5.06, 8.22, 7.9], "O23": [8.59, 2.8, 1.98], "O24": [3.79, 8.24, 1.89], "O25": [9.54, 1.98, 4.39], "O26": [7.17, 6.91, 2.05], "O27": [1.98, 5.49, 1.08], "O29": [8.76, 5.85, 6.01], "O30": [1.82, 9.39, 3.93], "O31": [7.42, 7.05, 8.23], "O32": [2.01, 4.28, 6.85], "O33": [-0.03, 4.26, 2.47], "O34": [3.27, 9.25, 9.64], "O35": [4.01, 4.96, 4.93], "O38": [0.8, 0.74, 5.42], "O40": [0.48, 3.78, 5.11], "O41": [8.42, 10.7, 4.21], "O42": [5.09, 7.13, 3.69], "O43": [3.53, 0.84, -0.16], "O44": [6.02, 1.32, 5.61], "O45": [7.62, 4.43, 10.92], "O46": [3.57, 2.46, 5.94], "O47": [9.73, 6.07, 0.85], "O48": [4.59, 7.03, 10.29], "O49": [3.75, 6.16, 7.03], "O51": [10.34, 10.64, 8.58], "O52": [10.89, 1.34, 2.44], "O53": [6.29, 6.62, 5.75], "O54": [2.79, 3.04, 0.86], "O55": [2.1, 0.85, 7.9], "O56": [3.97, 11.18, 2.66], "O57": [-0.31, 3.51, 10.28], "O58": [7.94, 8.04, 4.07], "O59": [1.05, 7.66, 1.79], "O60": [8.74, 0.47, 0.24], "O61": [4.95, 3.0, 3.48], "O62": [5.58, 5.2, 8.44], "O63": [10.06, 6.91, 3.46], "O65": [3.85, 8.25, 5.5], "O66": [10.49, 9.51, 5.77], "O67": [0.7, 6.38, 6.03], "O68": [1.95, 5.58, 3.59], "O69": [5.57, 2.86, 10.77], "O70": [5.22, 2.51, 8.34], "O71": [8.63, 8.34, -0.04], "O72": [0.96, 8.36, 9.57], "O74": [6.24, 4.1, 6.28], "O75": [0.89, 1.2, -0.15], "O76": [9.98, 9.68, 2.41], "O78": [6.72, 1.27, 2.4], "O79": [2.54, 6.37, 9.15], "O80": [4.81, 4.91, 1.78], "O81": [10.57, 2.73, 7.65], "O82": [0.16, 5.6, 8.6], "O84": [7.61, 9.77, 1.8], "O85": [3.06, 3.6, 8.95], "O86": [1.79, 10.11, 1.14], "O87": [2.19, 2.55, 3.34], "O88": [2.15, 9.16, 7.15], "O89": [6.8, 4.88, 3.6], "O90": [9.97, 7.91, 7.77], "Zr91": [4.14, 4.04, 7.19], "Zr92": [2.11, 1.17, 1.59], "Zr93": [6.79, 3.66, 9.23], "Zr94": [1.5, 4.47, 9.89], "Zr96": [8.84, 0.65, 2.33], "Zr97": [10.15, 4.57, 6.89], "Zr98": [3.11, 4.21, 2.55], "Zr99": [3.9, 9.11, 3.7], "Zr101": [9.64, 7.57, 5.37], "Zr102": [2.52, 7.74, 0.32], "Zr103": [9.11, 6.73, 9.3], "Zr104": [1.62, 2.14, 6.62], "Zr105": [5.28, 6.79, 1.62], "Zr106": [4.44, 1.25, 4.52], "Zr107": [1.57, 10.45, 9.34], "Zr108": [8.9, 7.98, 2.01], "Zr109": [6.61, 3.29, 1.99], "Zr110": [1.36, 7.4, 7.83], "Br111": [8.31, 2.98, 5.27]}}, {"charge": "0", "unpaired_electrons": 1, "carriers": "on or beside the defect", "formation_energy_in_r2scan_ev": 3.24, "bonds_of_the_added_Br": "O at 2.26, Al at 2.47, Zr at 2.72 Å", "atoms_with_most_spin": [{"atom": "O25", "spin": 0.45, "from_the_added_atom_angstrom": 2.3, "bonds": "Al at 1.84, Al at 1.85, Zr at 2.25, Br at 2.26 Å"}, {"atom": "Br111", "spin": 0.39}], "unpaired_electrons_tried_in_either_method": [1], "starts": {"HSE06": 1, "r²SCAN": 23}, "largest_force_ev_per_angstrom": 0.015, "relaxed_positions_of_atoms_that_moved_over_0.15_angstrom": {"Al2": [7.27, 5.69, 6.93], "Al4": [0.37, 2.8, 3.52], "Al5": [4.55, 10.41, 9.67], "Al9": [1.86, 5.07, 5.25], "Al11": [7.73, 9.88, 10.38], "Al13": [6.87, 6.43, 3.96], "Al14": [9.4, 4.19, 1.13], "Al15": [4.1, 2.44, -0.6], "Al16": [0.59, 5.96, 2.35], "Al17": [9.69, 0.29, 5.29], "Al18": [6.17, 3.47, 4.88], "Al19": [4.55, 6.56, 5.42], "Al20": [0.97, 9.26, 2.42], "O22": [5.09, 8.27, 7.9], "O23": [8.6, 2.75, 1.9], "O24": [3.76, 8.18, 1.96], "O25": [9.7, 1.76, 4.15], "O26": [7.23, 6.74, 2.08], "O27": [2.01, 5.48, 1.05], "O29": [8.83, 5.85, 5.98], "O30": [1.81, 9.38, 3.96], "O31": [7.37, 7.02, 8.2], "O32": [1.85, 4.39, 6.99], "O33": [-0.02, 4.21, 2.47], "O34": [3.27, 9.24, 9.6], "O35": [3.71, 4.94, 5.06], "O36": [5.92, 10.22, 0.27], "O38": [0.83, 0.75, 5.56], "O40": [0.59, 3.71, 5.11], "O41": [8.37, 10.66, 4.2], "O42": [5.1, 6.88, 3.66], "O43": [3.6, 0.81, -0.13], "O44": [5.87, 1.71, 5.49], "O45": [7.63, 4.4, 10.88], "O46": [3.4, 2.51, 6.04], "O47": [9.75, 6.04, 0.85], "O48": [4.62, 7.17, 10.32], "O49": [3.8, 6.23, 7.05], "O51": [10.32, 10.65, 8.55], "O52": [11.02, 1.35, 2.32], "O53": [6.33, 6.65, 5.73], "O54": [2.86, 3.05, 0.88], "O55": [2.2, 0.67, 7.92], "O56": [3.83, 11.18, 2.75], "O57": [-0.29, 3.49, 10.29], "O59": [1.03, 7.65, 1.77], "O60": [8.77, 0.42, 0.25], "O61": [4.98, 3.03, 3.5], "O62": [5.33, 5.12, 8.73], "O63": [10.1, 6.87, 3.44], "O65": [4.0, 8.23, 5.45], "O66": [10.47, 9.52, 5.75], "O67": [0.74, 6.4, 5.97], "O68": [1.93, 5.55, 3.52], "O69": [5.6, 2.81, 10.73], "O70": [5.21, 2.51, 8.29], "O71": [8.63, 8.28, -0.05], "O72": [0.97, 8.31, 9.55], "O74": [6.1, 4.27, 6.46], "O75": [0.92, 1.18, -0.2], "O76": [10.0, 9.66, 2.45], "O78": [6.75, 1.22, 2.37], "O79": [2.59, 6.34, 9.17], "O80": [4.88, 4.9, 1.71], "O81": [10.56, 2.74, 7.75], "O82": [0.16, 5.61, 8.64], "O85": [2.92, 3.38, 8.88], "O86": [1.81, 10.07, 1.11], "O87": [2.34, 2.49, 3.39], "O88": [2.16, 9.06, 7.09], "O89": [6.92, 4.63, 3.73], "O90": [9.97, 7.89, 7.75], "Zr91": [4.06, 4.14, 7.22], "Zr92": [2.19, 1.16, 1.54], "Zr93": [6.75, 3.69, 9.17], "Zr94": [1.51, 4.43, 9.9], "Zr96": [8.89, 0.64, 2.37], "Zr97": [10.26, 4.58, 6.86], "Zr98": [3.23, 4.24, 2.61], "Zr99": [3.89, 9.13, 3.71], "Zr101": [9.68, 7.57, 5.33], "Zr102": [2.53, 7.73, 0.33], "Zr103": [9.11, 6.69, 9.26], "Zr104": [1.59, 2.12, 6.84], "Zr105": [5.33, 6.79, 1.62], "Zr106": [4.07, 1.43, 4.47], "Zr107": [1.53, 10.39, 9.35], "Zr108": [8.93, 7.92, 2.01], "Zr109": [6.62, 3.27, 1.94], "Zr110": [1.4, 7.32, 7.81], "Br111": [8.47, 2.95, 5.62]}}, {"charge": "−1", "unpaired_electrons": 0, "lowest_of_the_charges_tried_at_fermi_levels": "above 2.39 eV", "formation_energy_in_r2scan_ev": 4.4, "correction_included_in_hse06_ev": -0.07, "bonds_of_the_added_Br": "Al at 2.43, Zr at 2.81, Zr at 3.23 Å", "unpaired_electrons_tried_in_either_method": [0], "starts": {"HSE06": 1, "r²SCAN": 20}, "largest_force_ev_per_angstrom": 0.013, "relaxed_positions_of_atoms_that_moved_over_0.15_angstrom": {"Al1": [6.69, 8.46, 7.29], "Al2": [7.16, 5.87, 6.74], "Al3": [1.47, 9.94, 5.72], "Al4": [0.43, 2.95, 3.63], "Al5": [4.51, 10.42, 9.67], "Al9": [1.98, 5.12, 5.48], "Al12": [4.5, 6.77, 8.83], "Al13": [8.09, 6.15, 3.75], "Al14": [9.55, 4.15, 0.98], "Al15": [4.01, 2.49, -0.21], "Al16": [0.64, 5.88, 2.36], "Al18": [5.64, 4.39, 4.39], "Al19": [4.65, 6.8, 5.44], "Al20": [1.0, 9.25, 2.68], "O22": [4.92, 8.15, 7.8], "O23": [8.71, 2.7, 1.63], "O24": [3.72, 7.97, 2.3], "O25": [10.16, 1.51, 3.6], "O26": [7.33, 6.81, 2.13], "O27": [2.02, 5.51, 0.98], "O29": [8.63, 5.92, 5.58], "O30": [0.92, 8.71, 4.42], "O31": [7.23, 6.99, 8.2], "O33": [0.03, 4.15, 2.41], "O34": [3.29, 9.22, 9.69], "O35": [3.67, 3.86, 4.95], "O36": [5.87, 10.26, 0.28], "O40": [0.58, 3.71, 5.23], "O41": [8.38, 10.73, 4.2], "O42": [4.84, 5.95, 3.86], "O43": [3.48, 0.79, -0.13], "O44": [5.75, 1.39, 5.5], "O45": [7.78, 4.47, 10.66], "O47": [9.82, 6.0, 0.77], "O48": [4.66, 7.14, 10.55], "O49": [3.42, 5.93, 6.33], "O50": [5.86, 9.48, 3.5], "O51": [10.25, 10.48, 8.83], "O52": [11.35, 0.92, 0.58], "O53": [6.31, 7.17, 5.84], "O54": [3.01, 2.88, 1.18], "O55": [1.33, 1.24, 8.62], "O56": [4.33, 11.29, 2.65], "O57": [-0.04, 3.46, 10.21], "O58": [8.26, 8.07, 3.95], "O59": [0.93, 7.62, 1.93], "O61": [5.11, 3.05, 3.29], "O62": [5.25, 5.18, 8.51], "O63": [9.85, 6.49, 3.34], "O65": [3.95, 8.36, 5.29], "O66": [10.73, 9.15, 6.55], "O67": [0.61, 6.32, 6.08], "O68": [1.95, 5.43, 3.66], "O69": [5.69, 2.73, 10.57], "O71": [8.46, 8.21, -0.06], "O72": [0.94, 8.33, 9.71], "O73": [8.25, 4.83, 7.9], "O74": [5.94, 4.65, 6.08], "O75": [1.97, -1.17, 1.17], "O76": [10.08, 9.75, 2.24], "O78": [6.87, 1.23, 2.31], "O79": [2.65, 6.52, 8.99], "O80": [4.93, 4.85, 1.55], "O81": [10.26, 2.86, 7.67], "O82": [0.07, 5.62, 8.59], "O85": [3.21, 3.54, 9.12], "O86": [2.0, 10.59, 3.36], "O87": [2.15, 2.39, 3.38], "O89": [7.16, 4.64, 3.44], "O90": [9.71, 7.78, 8.07], "Zr91": [4.1, 3.99, 7.17], "Zr92": [2.34, 0.94, 1.78], "Zr93": [6.82, 3.65, 9.0], "Zr96": [8.88, 0.59, 2.21], "Zr97": [10.06, 4.62, 6.78], "Zr98": [3.31, 4.21, 2.69], "Zr99": [3.82, 9.49, 3.67], "Zr102": [2.57, 7.75, 0.49], "Zr105": [5.37, 6.71, 1.91], "Zr106": [4.07, 1.68, 4.72], "Zr107": [1.45, 10.37, 9.68], "Zr108": [9.06, 8.02, 1.87], "Zr109": [6.74, 3.21, 1.81], "Br111": [8.3, 2.89, 5.45]}}]}